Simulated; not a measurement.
{"formula": "Fe0.5Mn0.5B4", "space_group": "Pnnm", "property": "random alloy", "of": {"alloy": "Fe1-xMnxB4", "x": 0.5}, "method": {"name": "r²SCAN on a special quasirandom cell of 80 atoms, at 0 K and without the entropy of mixing", "program": "The DFT code, and icet 4.0 for the arrangement", "known_error": "We have no test on such alloys, and in our tests on eight alloys of two metals, the mixing energy missed the measured or fitted one by 17 meV per atom on average, and by 48 in Cu–Au."}, "notes": ["In our tests on metals, r²SCAN made strong magnets' moments 14% too large on average, and gave moments to many that have no magnetic order, which can also shift a mixing energy.", "The distances are means over each shared site's 12 nearest atoms.", "r²SCAN puts the magnetic metals Cr, Fe and Co too low in energy beside many of their compounds, so one that has been made can seem unstable, most of all where that element is among its competing phases. In our tests, the formation energies of CoSb, Co₂P, Zr₂Co, HfCo₂, FeGe, FeSi and Cr₃Si lay about 0.1 to 0.2 eV per atom above measured ones, but those of Pt's alloys with Cr or Fe (CrPt₃, FePt, FePt₃ and Fe₃Pt) lay about as far below."], "structure": {"cell": {"a": 4.552, "b": 5.284, "c": 2.975}, "sites": [[{"Fe": 0.5, "Mn": 0.5}, "2a", 0, 0, 0], ["B", "4g", 0.1649, 0.3704, 0], ["B", "4g", 0.2416, 0.6854, 0]], "relaxed_in": "r²SCAN", "starting_structure": "one between the relaxed FeB4 and MnB4, both begun in the structure of FeB4, which is a measured one from the Crystallography Open Database"}, "values": {"mixing_energy_meV_per_atom": 3.4, "interaction_parameter_eV_per_shared_site": 0.067, "formation_energy_eV_per_atom": -0.16, "net_spin_moment_μB_per_atom": 0.0, "mean_sizes_of_spin_moments_in_atomic_spheres_μB": {"Fe": 0.11, "Mn": 0.63}, "density_g_per_cm3": 4.58, "volume_Å3_per_atom": 7.16, "volume_above_vegards_law_percent": 0.0, "mean_nearest_neighbour_distances_Å": {"Fe–B": 2.14, "Mn–B": 2.14}}, "ground_state": {"method": "r²SCAN", "program": "dft", "energy_above_hull_meV_per_atom": 10}, "notes_on_the_results": {"notes": ["Among measured and predicted phases the hull is of MnB4 (Pnnm), B and FeB (Cmcm), and lies 7 meV per atom below the end members in this structure, from which the mixing energy is taken.", "The mixing energy takes the end members on the cell's own k-points, and would be 3.4 meV per atom with them on their usual meshes. In our tests on small cells of metals, the k-points left errors of up to 4 meV per atom in the mixing energy.", "The cell's spins were started in the antiferromagnetic order that was found for MnB4. Another cell, which was started in FeB4's order, gave a mixing energy of 3.4 meV per atom, at x = 0.5. No other start was tried, so a lower state may exist, and a real alloy's spins may be disordered. The mixing energy is taken from each end member's own lowest state, which for FeB4 is ferromagnetic.", "The structure is the supercell's average, in FeB4's symmetry, and the atoms lie up to 0.06 Å from its sites. A learned potential took the relaxation's first steps, and DFT finished it.", "The formation energy is relative to ferromagnetic bcc Fe, antiferromagnetic δ-Mn (lower in r²SCAN than its usual form) and α-rhombohedral B."]}, "run_times": {"this_property": ["r²SCAN single point, 16 runs: from 6 s (10 atoms, 144 k-points, spin-polarised) to 38 s (20 atoms, 336 k-points, spin-polarised, light settings) on 4 vCPUs, summing to 4.3 min.", "r²SCAN single point (20 atoms, 360 k-points, spin-polarised, light settings): 3 s on one H100 GPU.", "r²SCAN single point, 5 runs (spin-polarised, light settings): from 4 s (10 atoms, 686 k-points) to 13 s (20 atoms, 324 k-points) on 16 vCPUs (AMD EPYC), summing to 47 s.", "r²SCAN relaxation (10 atoms, 540 k-points, spin-polarised, 7 steps): 8 s on 16 vCPUs (AMD EPYC).", "r²SCAN relaxation (10 atoms, 1,232 k-points, 7 steps): 16 s on 4 vCPUs (Intel Xeon 6975P-C).", "r²SCAN single point, 2 runs (10 atoms, spin-polarised, light settings): 1.7 min (648 k-points) and 2.9 min (540 k-points) on 4 vCPUs (Intel Xeon 6975P-C).", "r²SCAN single point with band energies (10 atoms, 1,232 k-points, bands at 490 k-points, spin-polarised): 9 s on 16 vCPUs (AMD EPYC).", "The learned potential PET-OMat, first guess at the structure, which DFT may not use (10 atoms): 9 s on 4 vCPUs (AMD EPYC).", "r²SCAN single point, 12 runs (10 atoms): from 7 s (588 k-points, light settings) to 16 s (768 k-points, spin-polarised, light settings) on 4 vCPUs (Intel Xeon), summing to 2.5 min.", "r²SCAN single point, 21 runs (spin-polarised): from 5 s (20 atoms, 324 k-points, light settings) to 10 min (80 atoms, 192 k-points) on 16 vCPUs, summing to 19 min.", "r²SCAN relaxation, 5 runs (spin-polarised): from 6 s (10 atoms, 540 k-points, 6 steps) to 12 min (80 atoms, 4×4×4 k-mesh, 7 steps) on 16 vCPUs, summing to 19 min.", "r²SCAN single point with band energies (10 atoms, 1,232 k-points, bands at 756 k-points, spin-polarised): 38 s on 16 vCPUs (Intel Xeon).", "The learned potential PET-OMat, relaxations of the shaken end members, with the choice of their supercell (80 atoms): 26 s on 4 vCPUs (AMD EPYC).", "icet and the learned potential PET-OMat, search for a special quasirandom structure, and its relaxation to start DFT from (80 atoms): 39 s on 4 vCPUs (AMD EPYC).", "Together these used 12 vCPU-hours and 3 s of an H100.", "Its runs, timed or not, include those on its pure end members."]}}